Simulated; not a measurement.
{"formula": "Ag3Ga2AlSe6", "space_group": "I-4", "property": "vacancy", "of": {"defect": "Se vacancy", "site": ["Se", "8g", 0.2182, 0.2505, 0.7918], "charge": 0}, "method": {"name": "r²SCAN supercell, relaxed in a fixed cell", "program": "dft", "known_error": "In 25 pure metals the vacancy's energy was 0.3 eV from the measured one on average and up to 1.1 eV off, and five vacancies other than O's in compounds with a gap were 0.2 to 1.1 eV too low; no alloy or metallic compound was checked, and of magnetic compounds only two oxides, whose O vacancies were 0.3 and 0.9 eV too high."}, "notes": ["It is in a supercell of 120 atoms that repeats every 13.4 Å.", "In the compound the chemical potential of Se is at most its element's, and wherever it is lower, the vacancy costs less by as much.", "Only the neutral defect was calculated, though in a crystal with a gap a charged one may cost less.", "An element's sites are numbered in the order in which the structure lists them.", "The remaining notes are on the crystal's structure and ground state.", "r²SCAN puts Cu's and Ag's filled d levels too high, so such a compound's gap is typically 0.6 to 1.1 eV too narrow, and can close."], "structure": {"cell": {"a": 6.013, "c": 32.902}, "sites": [["Ag", "2a", 0, 0, 0], ["Ag", "2c", 0, 0.5, 0.25], ["Ag", "4e", 0, 0, 0.3341], ["Ag", "4f", 0, 0.5, 0.5832], ["Ga", "2b", 0, 0, 0.5], ["Ga", "2d", 0, 0.5, 0.75], ["Ga", "4e", 0, 0, 0.1667], ["Al", "4f", 0, 0.5, 0.0832], ["Se", "8g", 0.2147, 0.2506, 0.1244], ["Se", "8g", 0.2151, 0.251, 0.4581], ["Se", "8g", 0.2182, 0.2505, 0.7918]], "relaxed_in": "r²SCAN", "starting_structure": "a guess, made by putting other elements into another crystal's structure, and relaxing or resizing it with learned potentials"}, "values": {"formation_energy_with_its_atom_put_in_its_element_eV": 2.46, "the_same_with_no_atom_moved_eV": 3.63, "element_as": "trigonal Se (space group P3_121)", "change_of_net_moment_muB": 0.0}, "ground_state": {"method": "r²SCAN", "program": "dft", "energy_above_hull_meV_per_atom": 0, "magnetic_order": "none"}, "notes_on_the_results": {"notes": ["Of the sites that DFT relaxed, the cheapest is Se3.", "Relaxing moves the nearest atoms: 2 Ga by 0.28 Å inwards; 2 Ag by 1.16 Å inwards. The distances that shorten by 0.4 Å or more, to under 3.6 Å, are 1 Ag–Ag from 4.09 to 2.69 Å, 2 Ag–Ga from 4.25 to 2.85 Å and 2 Ag–Ga from 4.08 to 2.87 Å.", "The crystal's gap in r²SCAN is 1.13 eV, and the vacancy leaves no level deep in it, and no free electrons or holes. Its empty levels lie down to about 0.2 eV under the conduction band, and its filled levels lie in the valence band or near it, so any electrons that it frees lie that low, which doesn't rule out a deep donor.", "A learned potential (PET-OMat) gave DFT its first guesses. It also pushed the atoms around this vacancy to look for other minima, and the lowest that it reached in that way led DFT to the form that counts. Such a search can miss a still lower one. Also relaxed: Se1 from a pushed guess, 0.16 eV higher (its largest move is Ag's 1.34 Å and its shortest new contact is Ag–Ag at 2.68 Å); Se2 from a pushed guess, 0.18 eV higher (its largest move is Ag's 1.33 Å and its shortest new contact is Ag–Ag at 2.68 Å); Se3 from its first guess, 0.24 eV higher (its largest move is Ga's 0.68 Å and its shortest new contact is Ga–Ga at 2.72 Å); Se2 from its first guess, 0.54 eV higher; Se1 from its first guess, 0.55 eV higher."]}, "run_times": {"this_property": ["The learned potential PET-OMat, relaxations of a supercell with a vacancy (119 atoms, 3 defect positions): 3.7 min on 16 vCPUs (AMD EPYC).", "r²SCAN relaxation in a fixed cell, 10 runs (4 k-points): from 1.9 min (119 atoms, 5 steps) to 4.7 min (119 atoms, 15 steps) on 16 vCPUs (AMD EPYC), summing to 27 min.", "r²SCAN single point, 22 runs (119 atoms): from 42 s (4 k-points) to 2.8 min (4 k-points, spin-polarised) on 16 vCPUs (AMD EPYC), summing to 45 min.", "r²SCAN single point, 2 runs (24 atoms): 25 s (20 k-points) and 43 s (45 k-points) on 4 vCPUs (AMD EPYC).", "Together these used 20 vCPU-hours.", "Its runs, timed or not, include those on the perfect crystal, but not any shared ones behind its element's energy."]}}